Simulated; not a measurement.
{"formula": "DyPt2Ge2", "space_group": "I4/mmm", "property": "orbital make-up of the electronic states", "method": {"name": "r²SCAN, with Löwdin's projections of the states", "program": "our DFT code", "known_error": "In our tests on 61 crystals, our DFT code and VASP agreed within 0.05 eV on a centre and 1 point on a share nine times in ten, but another choice of orbitals often changes a share by 10 to 60% of itself, and typically moves a centre by 0.1 eV, or by 0.3 for an early metal's d and 0.7 for a metal's p."}, "notes": ["Our DFT code projects the states on free atoms' orbitals, made orthogonal by Löwdin's method, and our own script averages over energy, so counts and shares are approximate.", "A shell's centre is the mean energy of the middle 80% of its filled states, over all its element's atoms, and its marks are the means around their 10% and 90% points. Its count includes its share of the bonds, so a formally empty shell has one too.", "Energies are from the Fermi level, and states are counted down to −12 eV, or −17 for Dy 5d, Ge 4s and Ge 4p. A shell may have gaps between its marks, so its centre is a mean and needn't be a level. Weight in a distant band can pull a mark far out, and the centre too.", "Densities of states are of both spins, and are converged to about 5%, except beside narrow peaks and in dips. Those at the Fermi level are averaged over about 0.1 eV, so beside a steep edge they take in its tail.", "The rest of the states lies in shells that aren't named, such as most elements' outer s, or in no orbital, as between the atoms. Most metals' empty p shells aren't projected on, so their neighbours' counts and shares take in part of that weight.", "The d shell of Dy is wide enough to take in part of the neighbours' states, so its weight in the filled states and at the Fermi level can be too high.", "These states are calculated without spin–orbit coupling, which would split Pt 5d.", "The remaining notes are on the crystal's structure and ground state.", "A real form can lie above another if it is made at high pressure or temperature. DFT can also misrank two forms, as r²SCAN puts rutile above anatase, and hcp Co above bcc.", "Dy is calculated as trivalent, with its 4f electrons held in the core, so their moment and levels are left out. Its PAW file is pslibrary's, regenerated with an added f projector that was set by agreement with VASP.", "The ground state's values with spin–orbit coupling are our DFT code's without it, plus the changes that VASP finds in r²SCAN, since our DFT code can't add it with our PAW files that hold 4f electrons in the core."], "values": {"filled_shells": {"Dy 5d": {"electrons_per_atom": 2.0, "centre_eV": -2.89, "lower_mark_eV": -8.4, "upper_mark_eV": -0.3}, "Pt 5d": {"electrons_per_atom": 9.0, "centre_eV": -3.92, "lower_mark_eV": -6.0, "upper_mark_eV": -1.6}, "Ge 4s": {"electrons_per_atom": 1.3, "centre_eV": -9.87, "lower_mark_eV": -11.7, "upper_mark_eV": -3.4}, "Ge 4p": {"electrons_per_atom": 2.9, "centre_eV": -4.35, "lower_mark_eV": -7.5, "upper_mark_eV": -0.9}}, "states_at_the_fermi_level_per_eV_per_atom": 0.47, "mean_states_per_eV_per_atom_in_ranges_from_the_fermi_level": {"−1.5 to 0 eV": 0.51, "−0.3 to 0 eV": 0.52, "0 to 0.3 eV": 0.43, "0 to 1.5 eV": 0.32}, "shares_at_the_fermi_level_percent": {"Pt 5d": 35, "Dy 5d": 26, "Ge 4p": 25, "Ge 4s": 4, "the rest": 9}, "states_at_the_fermi_level_per_eV_per_atom_of_its_element": {"Dy 5d": 0.62, "Pt 5d": 0.42, "Ge 4s": 0.053, "Ge 4p": 0.3}}, "structure": {"cell": {"a": 4.33, "c": 9.825}, "sites": [["Dy", "2a", 0, 0, 0], ["Pt", "4d", 0, 0.5, 0.25], ["Ge", "4e", 0, 0, 0.3766]], "relaxed_in": "r²SCAN", "starting_structure": "a calculated one from the Materials Project"}, "ground_state": {"method": "r²SCAN", "program": "our DFT code", "energy_above_hull_meV_per_atom": 89, "magnetic_order_without_4f_moments": "none"}, "notes_on_the_results": {"notes": ["Within 1.5 eV of the Fermi level the density of states, per eV and atom and averaged over about 0.1 eV, is highest (0.76) at −0.65 eV. It stays above half of that from −0.97 to +0.23 eV. Within 1.5 eV of the Fermi level it is lowest (0.20) at the upper end of that range.", "The remaining notes are on the crystal's structure and ground state.", "The crystal lies 89 meV per atom above another structure of this formula, one built by analogy with a form of LaPt₂Ge₂, in space group P2_1/c."]}, "run_times": {"this_property": ["Our DFT code, r²SCAN single point with density of states (5 atoms, 9×9×9 k-mesh, 17×17×17 k-mesh for the density of states): 38 s on 4 vCPUs (AMD EPYC)."]}}